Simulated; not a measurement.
{"formula": "FeGa2Se2S2", "space_group": "C2", "property": "altermagnetism and spin splitting", "method": {"name": "r²SCAN", "program": "dft", "known_error": "Its classing of a given order agreed with a second analysis for all 137 antiferromagnets in our tests, so it is as sure as the calculated order and structure."}, "notes": ["In the calculated order, spins are parallel out to 5.46 Å, and opposed in all of the Fe–Fe pairs at 5.58 Å and in half at 6.51 Å. The real crystal's pattern can be another.", "The remaining notes are on the crystal's structure and ground state.", "r²SCAN can choose the wrong magnetic order, or give one to a crystal that really has none."], "caution": "The crystal's structure or ground state is in some doubt; see the notes after the results.", "values": {"is_altermagnet": false, "largest_spin_moment_within_a_sphere_μB": 3.29}, "structure": {"cell": {"a": 7.714, "b": 10.479, "c": 5.458, "beta": 133.68}, "sites": [["Fe", "2a", 0, 0, 0], ["Ga", "2a", 0, 0.492, 0], ["Ga", "2b", 0, 0.7375, 0.5], ["Se", "4c", 0.2355, 0.359, 0.4987], ["S", "4c", 0.2394, 0.6184, 0.9896]], "relaxed_in": "r²SCAN", "starting_structure": "a calculated one from the Open Quantum Materials Database"}, "ground_state": {"method": "r²SCAN", "program": "dft", "energy_above_hull_meV_per_atom": 18, "magnetic_order": "antiferromagnetic"}, "notes_on_the_results": {"notes": ["It isn't an altermagnet, since a translation takes one spin's atoms to the other's, which makes the two spins' bands the same at every k-point. None of the orders that were searched is one.", "The remaining notes are on the crystal's structure and ground state.", "Without a U, the gap in r²SCAN of a compound with moments on an open d shell can be several times too narrow."]}}